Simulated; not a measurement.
{"series": "Loss of OH from MCl4(OH) as a radical, in the gas", "what_changes": "the central atom, M", "about": "These values are gathered from the members' own records, and the series may have further members that aren't given here. A pair of members is compared in the methods that have both. The methods disagree on it if two put it in opposite orders, each by more than any stated margin, and it's otherwise too close to tell if one is within that margin. Signs are counted likewise. A percentage is null where the mean size is within the margin. Agreement between methods doesn't show that they're right.", "quantities": [{"quantity": "the reaction's enthalpy at 298 K, in kJ/mol", "methods_and_checks": ["Single points, in Gaussian bases, on PBE0-D3(BJ) structures, with shared vibrational and spin–orbit terms. CCSD(T) is in a triple-zeta basis, with MP2's correction to quadruple zeta. A member may never have been made. The check that follows covers only the members that are marked as within it. On 30 measured transition metals' bond enthalpies (nearly all to F, Cl or methyl, and none of them to Zr or Hf), ωB97M-V is off by a mean of 18 kJ/mol (4.8%), and passes the marks that were set beforehand."], "members": [{"member": "NbCl4(OH)", "ωB97M-V": 333.5, "PBE0-D3(BJ)": 335.4, "r²SCAN-D4": 356.9, "ωB97M(2)": 349.4, "CCSD(T)": 343.9}, {"member": "TaCl4(OH)", "ωB97M-V": 411.7, "PBE0-D3(BJ)": 410.6, "r²SCAN-D4": 423.4, "ωB97M(2)": 424.2, "CCSD(T)": 423.2}, {"member": "MoCl4(OH)", "ωB97M-V": 232.9, "PBE0-D3(BJ)": 237.2, "r²SCAN-D4": 259.9, "ωB97M(2)": 255.3, "CCSD(T)": 246.0}], "agreement": {"margin": 4.0, "all methods": {"on_each_member's_sign": {"agree": 3, "disagree": 0}, "on_each_pair's_order": {"agree": 3, "disagree": 0}}, "PBE0-D3(BJ) against ωB97M-V": {"on_each_member's_sign": {"agree": 3, "disagree": 0}, "on_each_pair's_order": {"agree": 3, "disagree": 0}, "mean_difference": 1.7, "mean_absolute_difference_as_percent_of_the_mean_size": 0.7, "mean_absolute_difference_in_changes_between_members_as_percent_of_their_mean_size": 3.0}, "r²SCAN-D4 against ωB97M-V": {"on_each_member's_sign": {"agree": 3, "disagree": 0}, "on_each_pair's_order": {"agree": 3, "disagree": 0}, "mean_difference": 20.7, "mean_absolute_difference_as_percent_of_the_mean_size": 6.3, "mean_absolute_difference_in_changes_between_members_as_percent_of_their_mean_size": 8.6}, "ωB97M(2) against ωB97M-V": {"on_each_member's_sign": {"agree": 3, "disagree": 0}, "on_each_pair's_order": {"agree": 3, "disagree": 0}, "mean_difference": 16.9, "mean_absolute_difference_as_percent_of_the_mean_size": 5.2, "mean_absolute_difference_in_changes_between_members_as_percent_of_their_mean_size": 5.5}, "CCSD(T) against ωB97M-V": {"on_each_member's_sign": {"agree": 3, "disagree": 0}, "on_each_pair's_order": {"agree": 3, "disagree": 0}, "mean_difference": 11.7, "mean_absolute_difference_as_percent_of_the_mean_size": 3.6, "mean_absolute_difference_in_changes_between_members_as_percent_of_their_mean_size": 1.5}}}, {"quantity": "the length of the bond that breaks, in Å", "methods_and_checks": ["Relaxed in PBE0-D3(BJ), in the DFT code. On 33 measured gas-phase bond lengths, PBE0-D3(BJ) is off by a mean of 0.009 Å (0.5%), and passes the marks that were set beforehand."], "members": [{"member": "NbCl4(OH)", "PBE0-D3(BJ)": 1.861}, {"member": "TaCl4(OH)", "PBE0-D3(BJ)": 1.865}, {"member": "MoCl4(OH)", "PBE0-D3(BJ)": 1.846}]}]}